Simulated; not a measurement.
{"property": "core-level binding energies and their shifts (XPS)", "surface": "Si(100)-(2×1), with one H on each dimer atom", "species": "SF6 (sulfur hexafluoride), after a reaction on the surface. It is split into F4S (with no bond to the surface) and 2 × F (bonded to the surface's Si). Within the adsorbate 2 S–F bonds opened. Within the slab 1 Si–Si and 1 Si–H bonds opened and 1 Si–H bond formed.", "structure_from": "r²SCAN+rVV10 in our DFT code relaxed it, after a search with a learned potential. That search was for the whole adsorbate and met this product on the way, so other products may lie lower, and the barrier to it wasn't calculated. In that functional it lies at -3.63 eV from the clean slab and the free adsorbate.", "series": ["Core levels of the products of the adsorption of fluorinating gases on Si(100)-(2×1), with one H on each dimer atom, changing the gas", "Core levels of the products of the adsorption of compounds of S on Si(100)-(2×1), with one H on each dimer atom, changing the ligands", "Core levels of the products of the adsorption of SF6 on H-ended Si, changing the face", "Core levels of the products of the adsorption of SF6 on the metals, nitrides and oxides that meet in selective deposition, changing the surface", "Core levels of the products of the adsorption of SF6 on Si(100), changing how the surface is ended"], "slab": "The slab was cut from the bulk crystal, with 7 atomic layers and an H-capped back. The lowest 2 layers and their H are held. Here its cell has 56 Si, 24 H, S and 6 F in all, on 1.18 nm², which makes 0.85 of the added species per nm². This is the flat monohydride, whereas a wafer that was last cleaned in HF is rougher and richer in H.", "definition": "A binding energy is the energy that takes one electron out of that atom's core shell, with the other electrons relaxed and the nuclei held, as in the main line of an X-ray photoelectron spectrum (XPS). It counts from the clean face's vacuum level, with the substrate's own lines held where they are on the clean face, as spectra are aligned in practice. A measured spectrum counts from the sample's Fermi level, and so lies several eV lower, so it's the distances between the lines here, the substrate's included, that compare with one. A shift is this line less the other, so that a positive one is a higher binding energy. Its initial-state part is the change in the depth of the shell's Kohn–Sham level without a hole, and its final-state part is the rest, which is negative where the hole is better screened. Satellites, multiplets and vibrations are left out.", "method": "Plane-wave PAW DFT in VASP 6.6.1, in r²SCAN, HSE06 and PBEsol, all on that one structure, with a cutoff of 450 eV, real-space projectors, Gaussian smearing of 0.05 eV, a shifted 2×2 mesh, and the Coulomb kernel cut off across the vacuum. The PAW files are Si_GW, H, S_GW and F. Each energy is the difference of two self-consistent total energies, with and without the hole (ΔSCF). The hole is spherical and has no spin, and the rest of the core is frozen. The runs have no spin. The electron leaves the slab. Our own classical correction turns the thin slab, with a hole in every cell, into a thick solid with one hole. It treats the hole as a charge in a layered dielectric (after Komsa and Pasquarello, Phys. Rev. Lett. 110, 095505, 2013), whose permittivity is the slab's own answer to a field in r²SCAN. With a hole the bands' fillings are held, with few or no empty bands, so VASP's warnings of too few bands and of their order are expected. The energy is minimised until a step gains under 3 meV, or for at most 16 steps (twice, if those still gain over 30), in PBEsol from the ground state's orbitals, and then in each other functional from the last one's. That aims at the state which grows out of the ground state, though where the hole pulls an empty level down, electrons can drift into it. HSE06 took one point of that mesh, plus r²SCAN's change from there to the whole mesh. Charges are Bader's, from critic2, and count the hole's own. They're only a rough guide to a shift, since a hole makes its atom's basin swell, and the border between two atoms of one element moves easily. So a species' gain of Bader electrons overstates what the hole draws from the slab, most of all where its atom is bonded to the surface. A bond here is a distance within about 0.4 Å of the sum of two covalent radii.", "scale": "The calculation gives only differences, so each functional is made to match one measured line of each element, which no shift depends on: F 1s at 694.31 eV in HF gas (as given by Beach, 1985); S 2p3/2 at 170.2 eV in H2S gas (as given by Jolly, 1980); Si 2p3/2 at 107.1 eV in SiH4 gas (our estimate from the 107.3 eV that Ozaki et al., 2016 give for Si 2p, which we take for the doublet's centre).", "known_errors": "Our lab check was on bare and ended faces of Si, Ge, diamond and SiC, small organic molecules on Si and Ge, and bare III–V faces. r²SCAN missed 31 measured shifts between two lines of one element in one sample by 0.12 eV on average, or 25% of their mean size (HSE06 by 0.12 eV and PBEsol by 0.14 eV), and by 0.6 at most, and had the right sign in 24 of the 25 of 0.2 eV or more. It missed 6 distances between lines of unlike elements by 0.17 eV on average, or 0.06% (HSE06 by 0.16 eV and PBEsol by 0.24 eV), and by 0.3 at most. In a change of those from one species or surface to another it missed by 0.23 eV, or 25% of the changes' mean size. That met our own marks. It had no case like this one, with such a species on this sort of substrate, so these values' errors may be larger. On the molecules by which we chose the PAW files, r²SCAN's shifts differed on average from those of all-electron PySCF, whose whole core relaxes, by 0.03 eV for F (3%; 8 molecules; 0.01 eV in the final-state part alone), 0.29 eV for S (6%; 6 molecules; 0.05 eV in the final-state part alone) and 0.18 eV for Si (7%; 6 molecules; 0.11 eV in the final-state part alone). In tests on a few insulators and semiconductors, a line moved by 0.03 eV on average and 0.16 at most with the holes twice as far apart, at the same coverage (21 holes, in PBEsol); by 0.03 eV on average and 0.10 at most with a thicker slab (9 holes, in PBEsol); by 0.01 eV on average and 0.08 at most with a finer k-mesh (15 holes, in PBEsol); by 0.03 eV on average and 0.13 at most with a cutoff of 600 eV and exact projectors (9 holes, in r²SCAN). No shift of a surface species from a free molecule was checked against measurements, and such a one also has the error of the face's vacuum level. The lines are for this coverage, and include the field of the species in the other cells. In three PBEsol tests outside metals, a quarter of the coverage moved a line by 0.14 to 0.37 eV, or 14 to 27% of the species' change to the vacuum level. A line also depends on its structure: bonds 0.02 Å shorter moved one molecule's Hf 4f by 0.22 eV.", "substrate": {"about": "Its own lines are of a hole on one atom near the clean slab's middle, which is only 4 Å under its outermost atoms, moved by their initial-state shifts to the mean of that element's atoms there.", "binding_energy_eV": {"Si 2p3/2": {"r²SCAN": 103.85, "HSE06": 103.91, "PBEsol": 103.99}}, "standard_deviation_of_those_atoms'_levels_in_r²SCAN_eV": {"Si": 0.17}, "electronic_permittivity_in_the_slab's_middle_in_r²SCAN": 11.2, "change_of_the_vacuum_level_from_the_clean_face's_in_r²SCAN_eV": 0.37}, "lines": [{"line": "F 1s", "atom": "F1", "which_is": "F, bonded to Si of the surface", "atoms_like_it_with_itself": 2, "bond_lengths_ang": {"surface Si": [1.6]}, "height_over_the_clean_face's_outermost_heavy_atom_ang": 1.2, "binding_energy_eV": {"r²SCAN": 690.76, "HSE06": 690.66, "PBEsol": 690.65}, "shifts": [{"from": "free SF6's F bonded to S", "eV": {"r²SCAN": -4.12, "HSE06": -4.23, "PBEsol": -4.14}, "initial-state_part_in_r²SCAN_eV": -1.77, "final-state_part_in_r²SCAN_eV": -2.35}], "in_r²SCAN": {"bader_charge_without_and_with_the_hole_e": [-0.86, -0.06], "species'_gain_of_bader_electrons_with_the_hole": 0.17, "range_of_the_like_atoms'_initial-state_shifts_from_this_one_eV": [0.0, 0.06], "correction_for_the_hole's_images_already_included_eV": 2.57}}, {"line": "S 2p3/2", "atom": "S2", "which_is": "S in F4S (which has no bond to the surface), bonded to 4 F", "atoms_like_it_with_itself": 1, "bond_lengths_ang": {"F": [1.56, 1.56, 1.66, 1.68]}, "height_over_the_clean_face's_outermost_heavy_atom_ang": 3.0, "doubt": "Its energy was slow to settle, probably as electrons drifted into a level that the hole pulls down. So every functional's value may include some or all of that transfer, and a measured line may be split, or lie higher. The hole draws much of an electron from the slab, although its species has no bond to the surface. That state may be weak in a spectrum, whose main line would then lie higher.", "binding_energy_eV": {"r²SCAN": 174.04, "HSE06": 174.65, "PBEsol": 173.69}, "shifts": [{"from": "free SF6's S bonded to 6 F", "eV": {"r²SCAN": -6.05, "HSE06": -5.74, "PBEsol": -5.88}, "initial-state_part_in_r²SCAN_eV": -3.45, "final-state_part_in_r²SCAN_eV": -2.6}], "in_r²SCAN": {"bader_charge_without_and_with_the_hole_e": [2.63, 2.04], "species'_gain_of_bader_electrons_with_the_hole": 0.6, "correction_for_the_hole's_images_already_included_eV": 2.65}}, {"line": "F 1s", "atom": "F3", "which_is": "F in F4S (which has no bond to the surface), bonded to S", "atoms_like_it_with_itself": 2, "bond_lengths_ang": {"S": [1.68]}, "height_over_the_clean_face's_outermost_heavy_atom_ang": 1.9, "doubt": "Its energy was slow to settle, probably as electrons drifted into a level that the hole pulls down. So every functional's value may include some or all of that transfer, and a measured line may be split, or lie higher. ", "binding_energy_eV": {"r²SCAN": 690.53, "HSE06": 690.46, "PBEsol": 690.48}, "shifts": [{"from": "free SF6's F bonded to S", "eV": {"r²SCAN": -4.35, "HSE06": -4.43, "PBEsol": -4.32}, "initial-state_part_in_r²SCAN_eV": -1.9, "final-state_part_in_r²SCAN_eV": -2.45}], "in_r²SCAN": {"bader_charge_without_and_with_the_hole_e": [-0.67, 0.03], "species'_gain_of_bader_electrons_with_the_hole": 0.11, "range_of_the_like_atoms'_initial-state_shifts_from_this_one_eV": [0.0, 0.17], "correction_for_the_hole's_images_already_included_eV": 2.95}}, {"line": "F 1s", "atom": "F4", "which_is": "F in F4S (which has no bond to the surface), bonded to S", "atoms_like_it_with_itself": 2, "bond_lengths_ang": {"S": [1.56]}, "height_over_the_clean_face's_outermost_heavy_atom_ang": 3.9, "rerun": "So r²SCAN and HSE06 were run again from r²SCAN's own ground state, which stops sooner, with less of that transfer, and those are the values here. Where a transfer is real, the first value may be the better one. PBEsol's correction for the images takes the new dipole too. At first r²SCAN gave 692.83 eV.", "doubt": "Its energy was slow to settle, probably as electrons drifted into a level that the hole pulls down. So every functional's value may include some or all of that transfer, and a measured line may be split, or lie higher. ", "binding_energy_eV": {"r²SCAN": 693.22, "HSE06": 693.15, "PBEsol": 693.01}, "shifts": [{"from": "free SF6's F bonded to S", "eV": {"r²SCAN": -1.67, "HSE06": -1.74, "PBEsol": -1.78}, "initial-state_part_in_r²SCAN_eV": 0.15, "final-state_part_in_r²SCAN_eV": -1.82}], "in_r²SCAN": {"bader_charge_without_and_with_the_hole_e": [-0.67, 0.04], "species'_gain_of_bader_electrons_with_the_hole": 0.17, "correction_for_the_hole's_images_already_included_eV": 3.17}}, {"line": "Si 2p3/2", "atom": "Si5", "which_is": "surface Si bonded to 2 Si, and to 2 F of the species", "atoms_like_it_with_itself": 1, "bond_lengths_ang": {"Si": [2.33, 2.35], "species F": [1.6, 1.61]}, "height_over_the_clean_face's_outermost_heavy_atom_ang": 0.0, "binding_energy_eV": {"r²SCAN": 106.23, "HSE06": 106.3, "PBEsol": 106.11}, "shifts": [{"from": "the substrate's own line", "eV": {"r²SCAN": 2.38, "HSE06": 2.39, "PBEsol": 2.12}, "initial-state_part_in_r²SCAN_eV": 1.49, "final-state_part_in_r²SCAN_eV": 0.89}], "in_r²SCAN": {"bader_charge_without_and_with_the_hole_e": [1.42, 0.85], "correction_for_the_hole's_images_already_included_eV": 2.38}}, {"line": "Si 2p3/2", "atom": "Si6", "which_is": "surface Si bonded to 2 H and 2 Si", "atoms_like_it_with_itself": 1, "bond_lengths_ang": {"H": [1.48, 1.49], "Si": [2.35, 2.35]}, "height_over_the_clean_face's_outermost_heavy_atom_ang": 0.1, "binding_energy_eV": {"r²SCAN": 104.2, "HSE06": 104.23, "PBEsol": 104.23}, "shifts": [{"from": "the substrate's own line", "eV": {"r²SCAN": 0.35, "HSE06": 0.32, "PBEsol": 0.24}, "initial-state_part_in_r²SCAN_eV": -0.2, "final-state_part_in_r²SCAN_eV": 0.55}], "in_r²SCAN": {"bader_charge_without_and_with_the_hole_e": [1.3, 0.03], "correction_for_the_hole's_images_already_included_eV": 2.38}}], "agreement_of_the_functionals": {"shifts_whose_sign_they_agree_on": 6, "shifts_whose_sign_they_disagree_on": 0, "their_mean_span": "0.17 eV, or 5% of the shifts' mean size"}, "clean_face's_top_atoms'_binding_energies_in_r²SCAN_eV": ["Si bonded to H and 3 Si, 0.0 Å deep: 104.12", "Si bonded to 4 Si, 1.2 Å deep: 103.87"], "structure": {"about": "In Å, with z along the outward normal. The atoms with lines are numbered, and the rest of the species and the slab's nearest atoms follow.", "cell_ang": [[10.872, 0.0, 0.0], [0.0, 10.872, 0.0], [0.0, 0.0, 24.0]], "atoms": ["F1 0.00 0.00 0.00", "S2 -2.73 0.08 1.76", "F3 -3.98 0.40 0.68", "F4 -3.79 -0.67 2.64", "Si5 -0.74 0.72 -1.22", "Si6 2.17 -2.25 -1.13", "F -1.71 1.76 -0.46", "F -1.64 -0.16 2.98", "F -2.90 1.54 2.28", "H 1.64 -1.73 0.15", "H 3.20 -3.27 -0.79", "Si 0.72 2.00 -2.51", "Si 0.60 -3.40 -2.45", "Si 3.31 -0.67 -2.44", "Si -2.06 -0.78 -2.45", "H 4.50 0.80 0.19", "H -3.60 3.55 0.18", "H -3.31 -2.28 0.18", "Si -3.95 3.87 -1.23", "Si 4.19 1.16 -1.22"]}, "run_times": ["the ground state of a slab in VASP, in PBEsol and then r²SCAN, with its answer to a field (87 atoms): 622 s on 16 vCPUs (AMD EPYC).", "the ground state of a slab in VASP, in PBEsol and then r²SCAN and then HSE06 (87 atoms): 902 s on 16 vCPUs (AMD EPYC).", "a core hole of a slab in VASP, in PBEsol and then r²SCAN, 6 runs (87 atoms): 223 to 438 s each on 16 vCPUs (AMD EPYC, Intel Xeon).", "a core hole of a slab in VASP, in PBEsol and then r²SCAN and then HSE06, 6 runs (87 atoms): 327 to 1,657 s each on 16 vCPUs (AMD EPYC, Intel Xeon).", "a core hole of a slab in VASP, in r²SCAN (87 atoms): 298 s on 16 vCPUs (Intel Xeon).", "a core hole of a slab in VASP, in r²SCAN and then HSE06 (87 atoms): 765 s on 16 vCPUs (AMD EPYC)."]}